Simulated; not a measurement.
{"formula": "Ba3Pd4Bi2Sb2", "space_group": "P-3m1", "property": "Bader charges", "method": {"name": "r²SCAN+rVV10, with Bader's analysis of the density", "program": "our DFT code", "known_error": "In our tests on over 100 crystals, our DFT code's and VASP's mean charges of an element differed by 0.01 e in the median, and by about 0.3 e at most, in perchlorates, where our DFT code's match a calculation with all the electrons."}, "notes": ["Sites are numbered by element in the order of the structure's list, and are given only where an element's atoms differ by 0.05 e or more.", "A Bader charge is not an oxidation state: in a salt it's usually smaller, and in an alloy it also counts how the atoms share the space.", "Our own script averages the atoms' charges, and gives any maximum of the density on a bond between two like atoms of a non-metal or metalloid to those atoms.", "Electrons between the atoms, as in an electride, count as an atom's unless the density has a maximum there.", "The values leave out spin–orbit coupling."], "structure": {"cell": {"a": 4.607, "c": 17.605}, "sites": [["Ba", "1a", 0, 0, 0], ["Ba", "2c", 0, 0, 0.267], ["Pd", "2d", "1/3", "2/3", 0.1375], ["Pd", "2d", "1/3", "2/3", 0.5576], ["Bi", "2d", "1/3", "2/3", 0.4074], ["Sb", "2d", "1/3", "2/3", 0.8624]], "relaxed_in": "r²SCAN+rVV10", "starting_structure": "a calculated one from the Alexandria database"}, "values": {"mean_charges_e": {"Ba": 1.29, "Pd": -0.62, "Bi": -0.03, "Sb": -0.67}, "charges_of_unlike_sites_e": {"Pd1": -0.76, "Pd2": -0.48}, "mean_basin_volumes_Å3": {"Ba": 28.4, "Pd": 26.2, "Bi": 32.8, "Sb": 34.1}}, "ground_state": {"method": "r²SCAN+rVV10", "program": "our DFT code", "energy_above_hull_meV_per_atom": 95, "magnetic_order": "none"}, "run_times": {"this_property": ["Our DFT code, r²SCAN+rVV10 single point with Bader charges (11 atoms, 363 k-points): 21 s on 16 vCPUs (Intel Xeon)."]}}